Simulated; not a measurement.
{"formula": "ScHfZnIn", "space_group": "P4mm", "property": "magnetic ground state among collinear orders", "method": {"name": "r²SCAN", "program": "dft", "known_error": "On metals with no moment on V to Ni or in an f shell in our tests, it told rightly whether a magnet has a net moment or is an antiferromagnet in 4 of 7, gave moments to 7 of 18 that have no magnetic order, and made weak magnets' moments several times too large. Its competing phases and elements may have used any of our builds. Put on one zero, their energies agreed within 0.13 meV per atom in nine of ten, but about one magnetic run in fifty ended in another state."}, "notes": ["The moments are spins alone, and a site's is that within a sphere whose radius is about 0.4 of its atom's shortest bond.", "The values with spin–orbit coupling rest on a further run, with no atom moved and the spins started along c. All the others leave it out.", "The polarisation is averaged over about 0.1 eV."], "caution": "Some of these results are doubtful; see the notes after them.", "structure": {"cell": {"a": 3.163, "c": 7.942}, "sites": [["Sc", "1a", 0, 0, 0], ["Hf", "1a", 0, 0, 0.4574], ["Zn", "1b", 0.5, 0.5, 0.233], ["In", "1b", 0.5, 0.5, 0.7294]], "relaxed_in": "r²SCAN", "starting_structure": "a calculated one from the Alexandria database"}, "values": {"magnetic_order": "ferromagnetic", "kind_of_order_is_decided_in_this_method": false, "net_moment_μB_per_formula_unit": 0.23, "magnetisation_T": 0.034, "site_moments_μB": {"Sc": 0.22, "Hf": -0.04}, "spin_polarisation_at_fermi_level_percent": 12, "with_spin_orbit": {"sizes_of_spin_moments_μB": {"Sc": 0.22}, "net_spin_moment_μB_per_formula_unit": 0.24}, "without_it_on_the_same_k_points": {"sizes_of_spin_moments_μB": {"Sc": 0.22}, "net_spin_moment_μB_per_formula_unit": 0.24}, "list_of_orders": [{"order": "parallel spins", "energy_meV_per_magnetic_atom": 0}, {"order": "spins opposed in all of the Sc–Sc pairs at 7.91 Å", "energy_meV_per_magnetic_atom": 0.2}, {"order": "no moments", "energy_meV_per_magnetic_atom": 22}]}, "ground_state": {"method": "r²SCAN", "program": "dft", "energy_above_hull_meV_per_atom": 65}, "notes_on_the_results": {"notes": ["By their coarse meshes of k-points, the list's energies can be several meV off.", "The magnetic order is undecided, since the lowest states are too close to rank with confidence. The values are for one of them. DFT often gives a metal weak moments that the real one lacks, so this one's may not be real.", "This is the lowest state found from seven collinear starts. The list's distances and energies, per Sc, are from rougher runs with fewer k-points, on the structure relaxed from parallel spins. With the full k-points, and relaxed only where that promised a gain, the best other state lies 0.2 meV per Sc higher."]}}